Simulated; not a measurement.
{"step": "Ir(CH2CHCH2)(CO)3* → Ir(CH2CHCH2)(CO)2* + CO*", "face": "IrSi(011)", "about": "Part of a network of reactions for the thermal atomic layer deposition of IrSi on itself. The slab was cut from the crystal at rev-vdW-DF2's lattice (a = 5.556, b = 3.295, c = 6.265 Å), and is 7.4 Å thick, with its lowest 50% of atoms held and Si outermost. In rev-vdW-DF2 it had the lowest surface energy, by only 1 to 3%, of 38 endings of 9 low-index faces that aren't polar, each in its smallest cell, at chemical potentials midway between those of the film's equilibria with its two neighbouring solids. In rev-vdW-DF2's tests of this slab with Cl, CO and an adatom, a finer k-mesh than the energies' moved an energy of adsorption by up to 0.03 eV (1.6%), and more held layers by 0.07 eV (4.1%), where the percentages are of those energies' mean size.", "method": "Plane-wave PAW DFT in our DFT code. rev-vdW-DF2 made the structures and vibrations, from starts that learned potentials proposed, and r²SCAN+rVV10, optB88-vdW and RPBE are single points on those structures. optB88-vdW is close kin to rev-vdW-DF2, so their agreement shows little, and RPBE has no dispersion, so it binds large fragments too weakly. A star marks what is adsorbed. Each fragment is alone in its cell on a clean face, where a film that grows is crowded and rough. Energies are electronic, with no zero-point energy unless they say so. The slab is Ir48Si48, with its lowest 48 atoms held, in a cell of 1.57 nm² by 25 Å, with a dipole correction. Its k-mesh is 2×2 shifted for structures and 2×2 shifted for energies, which are extrapolated from a Gaussian smearing of 0.2 eV. Each energy had a search for lower electronic states. rev-vdW-DF2's also tested for a magnet, and the other methods have spin only where it found one. Wavenumbers are with the slab held still, so by the reduced mass the stretch of a bond to one of its atoms is too low, by up to about half where that atom is much the lighter. Reactants and products are each at their lowest found, and apart, from runs that aren't among those timed here. For a metal complex that any cycle doses, a whole silane, H2, O2, O3 and N2O, that is only among the forms in which it lands from the gas. Free molecules and solids were relaxed in rev-vdW-DF2 too, in cells and meshes of their own, and each method has one cutoff for them and the slab. Atoms count as bonded within 1.22 times the sum of their covalent radii plus 0.1 Å, and hollows of different stacking aren't told apart.", "search": "The learned potential PET-MAD began 18 scans and 40 guesses with the bonds half made, and refined the lowest, which it also tried at 24 other places. Another learned potential climbed from 32 copies of the lowest tops. DFT tried 4 of the lowest paths, and a lower one may exist. Moves between sites and conformers are taken to be faster than the step. One calculator jumped between all these structures, which is the likely cause of any warning on its trajectory's energy.", "known_errors": ["Against 15 barriers of small molecules on Ru, Rh, Ir and NiAl, derived from measurements (three are those of functionals that match molecular beams, one of them RPBE), the mean absolute error was 0.41 eV (46% of the mean size) in rev-vdW-DF2, 0.50 (55%) in r²SCAN+rVV10, 0.35 (39%) in optB88-vdW and 0.16 (18%) in RPBE. On average rev-vdW-DF2 put the 7 from the gas 0.56 eV (77%) too low, the 5 splittings on the surface 0.29 eV (31%) too low and the 3 recombinations 0.28 eV (22%) too high. In rev-vdW-DF2, 29 differences between them of over 0.2 eV (0.87 on average) were 58% off, and 86% had the right sign. So rev-vdW-DF2 missed our pass mark (0.2 eV and 25%, with differences under 50% off and 85% right in sign). RPBE met it. Trends between faces are barely tested. No measured case had a halogen, a precursor or a large ligand, or was on Mo or a silicide.", "In all 26 whole reactions that were checked against tabulated enthalpies (of metal halides, carbonyls and RuO₄), all four methods put the way from the gaseous precursor to the film too far uphill, by a mean 1.6 to 1.9 eV a molecule (47% to 57% of the mean size). Their spread doesn't show this error, and how it's shared among the steps is unknown.", "A random 162 steps were searched again on PET-MAD alone, about three times as hard and from another seed. In rev-vdW-DF2 its top was over 0.1 eV lower (about 14% of a typical barrier) in 24, and that much higher in 11. Only 10 of the lower ones were converged saddles that lead to the products, and those were at most 0.5 eV lower.", "As a test of the program alone, VASP made r²SCAN+rVV10 single points on the same structures for 1099 steps of smaller fragments without spin. Its barriers differed from our DFT code's by a mean 0.004 eV (0.6% of their mean size), and by at most 0.03."], "outcome": "The top is a saddle that was converged on DFT's forces, with a negative curvature along its mode. DFT relaxations from its two sides gave the structures before and after it. Those could stop at 0.05 eV/Å, so either may be a shelf and no true minimum.", "top_above_the_reactants_eV": {"rev-vdW-DF2": 0.22, "r²SCAN+rVV10": 0.29, "optB88-vdW": 0.11, "RPBE": -0.14, "range": "0.43 eV, 226% of their mean size (0.18 eV without RPBE)"}, "top_above_the_free_molecule_eV": {"rev-vdW-DF2": -2.72, "r²SCAN+rVV10": -3.24, "optB88-vdW": -2.71, "RPBE": -1.17, "range": "2.07 eV, 84% of their mean size (0.53 eV without RPBE)", "signs": "agree"}, "reaction_energy_eV": {"rev-vdW-DF2": -0.65, "r²SCAN+rVV10": -0.59, "optB88-vdW": -0.65, "RPBE": -0.72, "range": "0.13 eV, 20% of their mean size (0.06 eV without RPBE)", "signs": "agree"}, "rates": {"about": "By transition-state theory, at kT/h over the highest in free energy of the top and the two sides, with no tunnelling, diffusion or count of equivalent paths. Where two fragments meet, a constant is per site, and is to be multiplied by both coverages. The adsorbate's atoms vibrate harmonically on a rigid slab, with imaginary modes and those under 50 cm⁻¹ raised to that, which understates the entropy of what is loosely bound.", "°C": [200, 300, 400], "forward": {"rev-vdW-DF2_zero_point_change_to_the_top_eV": -0.03, "rev-vdW-DF2_prefactor_over_the_top_at_300_°C_per_s": "5.1e+13", "log10_rate_constant_per_s": {"rev-vdW-DF2": [11.6, 12.0, 12.4], "r²SCAN+rVV10": [10.8, 11.4, 11.8], "optB88-vdW": [12.7, 13.0, 13.1], "RPBE": [13.0, 13.1, 13.1], "range": [2.2, 1.7, 1.3], "range_without_RPBE": [1.9, 1.6, 1.3]}}, "backward": {"rev-vdW-DF2_zero_point_change_to_the_top_eV": 0.02, "rev-vdW-DF2_prefactor_over_the_top_at_300_°C_per_s": "9.6e+12", "log10_rate_constant_per_s": {"rev-vdW-DF2": [3.6, 5.2, 6.4], "r²SCAN+rVV10": [3.4, 5.1, 6.3], "optB88-vdW": [4.7, 6.2, 7.2], "RPBE": [4.2, 5.6, 6.6], "range": [1.3, 1.1, 0.9], "range_without_RPBE": [1.3, 1.1, 0.9]}}, "from_the_gas": {"about": "Of an ideal gas that is trapped at every collision, and then either leaves or takes this step, on 15 sites a nm².", "collisions_per_site_and_s_at_10_Pa": [4500.0, 4100.0, 3800.0], "log10_chance_per_collision": {"rev-vdW-DF2": [0.0, 0.0, 0.0], "r²SCAN+rVV10": [0.0, 0.0, 0.0], "optB88-vdW": [0.0, 0.0, 0.0], "RPBE": [0.0, 0.0, -0.4], "range": [0.0, 0.0, 0.4], "range_without_RPBE": [0.0, 0.0, 0.0]}}}, "in_rev-vdW-DF2": {"apart": {"Ir(CH2CHCH2)(CO)3*": "Ir to 1 Ir and 1 Si; C to 1 Si; C to 1 Ir; O to 1 Si", "Ir(CH2CHCH2)(CO)2*": "Ir to 4 Ir and 2 Si; C to 1 Si; C to 1 Ir", "CO*": "C to 2 Ir"}, "along_the_path": {"before": {"eV_against_the_top_on_the_structures_mesh": -0.01, "parting_Ir1–C10_Å": 2.29, "bonded": "Ir to 2 Ir and 1 Si; C to 1 Si; C to 1 Ir"}, "top": {"eV_against_the_top_on_the_structures_mesh": 0.0, "parting_Ir1–C10_Å": 2.53, "bonded": "Ir to 2 Ir and 1 Si; C to 1 Si; C to 1 Ir"}, "after": {"eV_against_the_top_on_the_structures_mesh": -0.19, "parting_Ir1–C10_Å": 3.48, "bonded": "Ir to 2 Ir and 1 Si; C to 1 Si; C to 2 Ir"}}, "at_the_top": {"bonds_to_the_slab_Å": {"Ir1–Si(s)": [2.31], "Ir1–Ir(s)": [2.98, 2.99], "C7–Si(s)": [1.92], "C10–Ir(s)": [1.89]}, "own_bonds_Å": {"Ir1–C2": 2.35, "Ir1–C5": 2.42, "C2–C5": 1.39, "C5–C7": 1.49, "C10–O11": 1.18, "Ir1–C12": 1.9, "C12–O13": 1.15, "Ir1–C14": 1.88, "C14–O15": 1.16}, "bader_charge_e": -1.1, "bader_charges_e": {"Ir1": 0.03, "C2": -0.09, "C5": -0.07, "C7": -0.6, "C10": 0.82, "O11": -1.12, "C12": 0.97, "O13": -1.1, "C14": 0.96, "O15": -1.11}, "work_function_eV": {"clean": 4.95, "with_it": 4.65}, "d_band_centre_of_the_bonded_atoms_when_clean_eV": -2.11, "largest_move_of_a_slab_atom_Å": 0.59, "wavenumbers_cm-1": "55i 37 55 58 70 86 87 91 132 151 172 193 273 285 353 371 411 421 447 454 461 471 500 511 571 723 763 909 942 963 1018 1110 1180 1252 1372 1409 1515 1849 1979 2014 2937 2996 3049 3056 3139", "structure_Å": "Ir1 0.00 0.00 2.06; C2 -0.35 -1.37 3.95; H3 -0.74 -0.67 4.69; H4 0.60 -1.85 4.18; C5 -1.19 -1.91 2.98; H6 -2.23 -1.57 2.94; C7 -0.86 -3.11 2.17; H8 -1.65 -3.87 2.30; H9 0.09 -3.57 2.47; C10 1.81 -1.69 1.55; O11 2.39 -2.19 2.44; C12 1.39 0.86 3.02; O13 2.16 1.48 3.63; C14 -1.50 1.08 2.40; O15 -2.35 1.79 2.72; Ir(s) 1.28 -1.41 -0.24; Ir(s) -1.34 -0.42 -0.57; Si(s) 0.60 0.99 0.06; Si(s) -0.82 -2.70 0.30"}}, "notes": ["In RPBE the top lies below the reactants or the products, so the barrier is only the rise to the higher of those."], "run_times": ["a search for a fragment's poses with the learned potential PET-MAD (111 atoms): 1,327 s on 16 vCPUs (AMD EPYC).", "a search for a step's saddles with the learned potential PET-MAD (111 atoms): 1,627 s on 16 vCPUs (AMD EPYC).", "rev-vdW-DF2 search for a saddle and its ends in our DFT code, with the learned potential PET-MAD choosing the steps, 2 runs (111 atoms): 479 to 3,419 s each on 16 vCPUs (AMD EPYC, Intel Xeon).", "rev-vdW-DF2 relaxation of a slab in our DFT code (96 atoms): 55 s on 16 vCPUs (AMD EPYC).", "rev-vdW-DF2 single point on a slab in our DFT code, with a search for lower electronic states, 3 runs (96 to 111 atoms): 29 to 518 s each on 16 vCPUs (AMD EPYC, Intel Xeon).", "r²SCAN+rVV10 single point on a slab in our DFT code, with a search for lower electronic states, 2 runs (96 to 111 atoms): 116 to 164 s each on 16 vCPUs (AMD EPYC).", "optB88-vdW single point on a slab in our DFT code, with a search for lower electronic states, 2 runs (96 to 111 atoms): 31 to 42 s each on 16 vCPUs (AMD EPYC).", "RPBE single point on a slab in our DFT code, with a search for lower electronic states, 2 runs (96 to 111 atoms): 21 to 43 s each on 16 vCPUs (AMD EPYC, Intel Xeon).", "searches for saddles and their ends with a learned potential, and not DFT (111 atoms): 22 s on one shared H100.", "rev-vdW-DF2 force constants of an adsorbate by finite differences in our DFT code, 3 runs (111 atoms): 755 to 924 s each on 16 vCPUs (AMD EPYC)."]}